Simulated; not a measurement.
{"formula": "LaBO3", "space_group": "P2_1/m", "property": "point defect", "of": {"defect": "F on O's site", "site": ["O", "4f", 0.3421, 0.0173, 0.6721]}, "method": {"name": "r²SCAN supercell at one k-point, searched from several starting structures in PBEsol, corrected for its size, and set against HSE06's band edges", "program": "VASP 6.6.1, with our DFT code for the band edges and the permittivity, and pydefect 0.10.1 for the correction"}, "notes": ["Charges from +1 to −1 were calculated, in a supercell of 60 atoms whose images lie 10.0 Å apart. There, at one mean-value k-point, away from Γ, VASP relaxed eleven defect structures with PBEsol, and then, with r²SCAN, the best at each charge that the defect held. A relaxation stops, often at its first step in the second functional, once it is predicted to gain under 4 meV more in the first or 8 meV in the second, and that gain is counted. One that runs out of steps may have up to 50 meV left. The size correction (after Kumagai and Oba) uses a static permittivity of 11.9 to 17.5 by axis. Of two sites it is on the one that is lowest at a charge of +1, by 0.05 eV in PBEsol. Its other charges were started only there, and on another site its levels may differ.", "The remaining notes are on the crystal's structure and ground state.", "A real form can lie above another if it is made at high pressure or temperature. DFT can also misrank two forms, as r²SCAN puts rutile above anatase, and hcp Co above bcc.", "The gap in r²SCAN is typically 20 to 30% too narrow, by our tests."], "caution": "Some of these results are doubtful; see the notes after them.", "values": {"host_band_gap_eV": 6.25, "stable_charges": [1, -1], "transition_levels": [{"charges": "+1/-1", "above_valence_band_eV": 4.63, "below_conduction_band_eV": 1.63}], "formation_energy_with_fermi_level_at_valence_band_top_eV": {"+1": -2.59, "0": 2.3, "-1": 6.66}, "formation_energy_with_fermi_level_in_mid_gap_eV": 0.53, "growth_for_these_energies": {"favours_the_defect": "most", "chemical_potentials_from_elements_at_0_K_eV": {"F": -4.86, "O": -4.34}, "in_equilibrium_with": ["solid LaB₆ from the Materials Project", "solid B₆O from the Materials Project", "solid LaF₃ from the Materials Project"]}, "capture_of_a_carrier": {"charge_before": -1, "captures": "hole", "zero_phonon_line_eV": 4.36, "relaxation_energy_eV": 1.49, "mean_phonon_energy_meV": 82, "huang_rhys_factor": 18.1, "classical_barrier_to_nonradiative_capture_eV": 1.38, "emission_peak_if_radiative_eV": 2.87, "emission_width_at_300_K_eV": 0.86}}, "structure": {"cell": {"a": 4.188, "b": 5.09, "c": 6.339, "beta": 107.87}, "sites": [["La", "2e", 0.12, 0.25, 0.2756], ["B", "2e", 0.4974, 0.25, 0.753], ["O", "2e", 0.8264, 0.25, 0.8836], ["O", "4f", 0.3421, 0.0173, 0.6721]], "relaxed_in": "r²SCAN", "starting_structure": "a measured one from the Crystallography Open Database"}, "ground_state": {"method": "r²SCAN", "program": "our DFT code", "energy_above_hull_meV_per_atom": 16, "magnetic_order": "none"}, "notes_on_the_results": {"notes": ["Aligned by the mean electrostatic potential, HSE06's valence-band top lies 0.76 eV below r²SCAN's, and its conduction-band bottom 0.71 eV above r²SCAN's, whose gap is 4.78 eV with the supercell's settings. Unless it is said below, a deep level stays put while those edges move, so its depth changes by that edge's shift.", "The level (+1/−1) takes more than one electron at once (negative U), and there the charge 0 lies 0.27 eV higher.", "At a charge of +1, it has 1 B at 1.45 Å, where O had 1 B at 1.37 Å. At a charge of −1, it has 3 La at 2.39 to 2.55 Å, 5 O at 2.49 to 2.82 Å and 2 B at 2.54 to 2.84 Å, where O had 1 B at 1.37 Å, 3 O at 2.37 to 2.88 Å and 2 La at 2.47 to 2.56 Å, and lies 0.6 Å off the site, and one B atom has moved 0.8 Å away from the defect's site.", "At a charge of −1 the defect can capture a hole from the valence-band top, which frees 4.36 eV. The atoms then move, by 3.6 amu^½ Å in mass-weighted distance, and give 1.49 eV to phonons, so the emission peaks at 2.87 eV. Of that relaxation, 0.42 eV is the correction for the cell's size, mostly for the ions' polarisation beyond it. The motion and its forces are only those within the cell. By the forces that set off that motion, the phonons' mean energy is 82 meV, and so the Huang–Rhys factor is 18. That makes the band 0.83 eV wide at half its height in the cold, and 0.86 eV at 300 K. The two states' parabolas cross 1.4 eV up, which is the classical barrier to capture without light. Any error in HSE06's gap passes into these energies. This capture is at the level (0/−1), 4.36 eV above the valence-band top and 1.89 eV below the conduction-band bottom. That isn't among the levels above, since the state at a charge of 0 misses being stable by 0.27 eV where it comes nearest. In that state, with one unpaired electron and 54% of the atoms' spin on one B, it has 1 B at 2.22 Å, 3 La at 2.41 to 2.59 Å and 3 O at 2.53 to 2.70 Å, where O had 1 B at 1.37 Å, 3 O at 2.37 to 2.72 Å and 2 La at 2.47 to 2.56 Å, and lies 0.5 Å off the site. Stiff modes rule the phonons' mean energy, so the Huang–Rhys factor is a lower bound. The hole is taken from its band's edge, though by this method it first traps itself in this crystal, by 0.56 eV, which would lower the zero-phonon line by as much. In our tests in GaN, this method's emission peaks were 0.15 to 0.9 eV too low.", "Much of the conduction-band bottom lies on La, whose 4f levels r²SCAN misplaces, so the defect's levels are less sure than usual.", "F₂ and O₂ are taken as no richer than at 1000 K and 1 bar, and all else is at 0 K. With the Fermi level less than 2.59 eV above the valence-band top its energy is below zero, so it would form until it had pushed the Fermi level back.", "Only the nearest neighbours are listed, so longer bonds may be left out. HSE06 often makes so wide a gap too narrow, by a few tenths of an eV or, in the widest, by over 2 eV, so levels may lie further from one edge or both than is given, and one just inside the true gap may be missed. The edges' error also passes into the formation energies of charged states, and of those with a shallow or localised carrier.", "The remaining notes are on the crystal's structure and ground state.", "The crystal lies 16 meV per atom above another structure of this formula, a measured one (COD 2208746) in space group Pnma."], "on_the_method": {"known_error": "Twenty donors' levels were 0.15 eV from measured ones on average, but the seven deeper than 0.1 eV were 0.4 off and the worst 1.4; formation energies were 0.5 eV off for Schottky and Frenkel pairs, nearly all in halides, and a like calculation of neutral oxygen vacancies was 0.8 eV off."}}, "run_times": {"this_property": ["Our DFT code, r²SCAN single point (10 atoms, 72 k-points): 7 s on 4 vCPUs (AMD EPYC).", "Our DFT code, HSE06 single point with band energies (10 atoms, 40 k-points, bands at 3 k-points): 35 s on 16 vCPUs (AMD EPYC).", "Our DFT code, r²SCAN single point with band energies (10 atoms, 144 k-points, bands at 4 k-points): 9 s on 4 vCPUs (AMD EPYC).", "Our DFT code, r²SCAN DFPT Γ-point phonons, permittivity and Born charges with their ground state (10 atoms, 72 k-points, further k-points of its own for the field's response): 13 s on 16 vCPUs (AMD EPYC).", "pydefect, finite-size charge corrections, 11 runs: 2 to 3 s each on 4 vCPUs (AMD EPYC), summing to 30 s.", "Its runs, timed or not, include those on the perfect crystal, and any on an element, but not those behind its hull of competing phases."]}}